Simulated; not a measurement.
{"formula": "La2Pt6As", "space_group": "C2/m", "property": "electric field gradients and quadrupole couplings", "method": {"name": "r²SCAN", "program": "dft", "known_error": "In our tests on 74 crystals, 83 quadrupole couplings of various elements lay typically 10% from the measured ones, and within 25% four times in five, though small ones can be far off."}, "notes": ["The gradients are for atoms at rest. Vzz is the tensor's principal value of largest size. A coupling is the size of eQVzz/h, for the isotope's tabulated quadrupole moment Q (Stone, IAEA, INDC(NDS)-0833, 2021). A site's number counts its element's sites in the structure's order.", "Spin–orbit coupling is left out, which can move the gradients at and beside Pt. In our tests it moved some heavy elements' by next to nothing, and Bi's in Bi₂Se₃ by over half."], "caution": "Some of these results are doubtful; see the notes after them.", "values": {"sites": {"La": {"Vzz_1e21_V_per_m2": -1.2, "asymmetry": 0.81, "isotope": "139La", "quadrupole_coupling_size_MHz": 5.97, "highest_NQR_line_MHz": 1.19}, "Pt1": {"Vzz_1e21_V_per_m2": null}, "Pt2": {"Vzz_1e21_V_per_m2": null}, "As": {"Vzz_1e21_V_per_m2": 2.56, "asymmetry": 0.4, "Vzz_axis": "at 74° to its shortest bond (to Pt)", "isotope": "75As", "quadrupole_coupling_size_MHz": 19.2, "highest_NQR_line_MHz": 9.87}}}, "structure": {"cell": {"a": 9.9, "b": 5.684, "c": 6.325, "beta": 103.93}, "sites": [["La", "4i", 0.3622, 0, 0.1545], ["Pt", "4i", 0.119, 0, 0.6911], ["Pt", "8j", 0.1407, 0.2531, 0.3145], ["As", "2a", 0, 0, 0]], "relaxed_in": "r²SCAN", "starting_structure": "a calculated one from the Alexandria database"}, "ground_state": {"method": "r²SCAN", "program": "dft", "energy_above_hull_meV_per_atom": 92, "magnetic_order": "none"}, "notes_on_the_results": {"notes": ["In 10²¹ V/m², Vzz comes out as +16.2 (asymmetry 0.60) at Pt1 and +21.5 (asymmetry 0.59) at Pt2. That isn't given as a value, since it's what is left of large parts that cancel, on which our codes have disagreed.", "By Löwdin's projections, As's p orbital along the axis of Vzz holds 1.17 electrons, and the two across it 1.17 each on average. These counts move charge from anions to cations, so they compare only between sites with like neighbours, and to about 0.03 electron. In our tests an imbalance of under 0.2 electron followed the gradient poorly.", "At La, a coarser mesh of k-points may change the gradient by up to a quarter, or by 0.04 × 10²¹ V/m² where it is small.", "Where the asymmetry is near 1, Vzz's sign and axis say little."]}, "run_times": {"this_property": ["r²SCAN single point with electric field gradients, 2 runs (9 atoms): 17 s (1,089 k-points) and 41 s (2,475 k-points) on 16 vCPUs (AMD EPYC).", "r²SCAN single point (9 atoms, 540 k-points): 15 s on 16 vCPUs (AMD EPYC).", "Together these used 19 vCPU-minutes."]}}